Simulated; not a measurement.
{"material": "amorphous SiO₂/largely crystalline HfO₂ with an oxide layer of 50% Ba and 50% Sc", "family": "dipole layers between amorphous silica and largely crystalline hafnia", "design": {"dopant": "Sc", "codopant": "Ba", "share": 50}, "added_cations_1e14_per_cm2": {"Ba": 3.63, "Sc": 3.63}, "method": "Learned potentials made this structure. NEP89 quenched the two films, and PET-MAD relaxed them, and then, with every mass set to 25 u, melted the middle of the stack at 5000 K, held it at 3200 K for 4.5 ps, cooled it to 1400 K in 9 ps and then to 100 K, and relaxed it. r²SCAN at 500 eV (PAW, Γ point, dipole correction) then relaxed it for up to 12 steps, towards 0.12 eV/Å. Atoms tagged 0 stayed where the potentials put them, and those tagged 2 moved as one body. The undoped stacks' and crystalline oxides' values were calculated beforehand in the DFT code, with the same PAW files. A threshold shift is the vacuum step of a blank, which is the same stack with a layer of HfO₂, less this stack's.", "check_against_measurements": "This method missed its check: for six elements, differences between mean shifts were 0.32 V off, where 0.25 was allowed and predicting no change gives 0.44. That supports a large change's direction, and not its size. The other quantities are unchecked. No measured shift was compared for Ba. Measured with Sc alone, in other stacks: −0.05 V for a whole film of its oxide, with fixed charge taken out (Adachi et al., ECS Transactions 11(4), 157, 2007).", "limits": "There is no silicon channel, gate metal or fixed charge, and the layer was put at the interface by hand. The potentials have no explicit long-range electrostatics. PET-MAD's energies favour large dipoles more than r²SCAN's do, so it probably exaggerates differences between layers. The slab's free faces can set its gap. The melt's height is fixed by an assumed volume for each oxide, which the added thickness mostly repeats.", "note": "This is one small glass. Its step scatters from glass to glass by 0.6 to 1.2 V, depending on the layer, so only the mean of many is a prediction. A state's shares are as the DFT code divides it among the atoms, and another division would give other shares.", "zero_of_the_shifts": "The blank only adds HfO₂ to HfO₂, which should shift nothing, yet its vacuum step lies 0.26 ± 0.05 V from that of the stack with no layer, for an unknown cause. So the zero of these shifts is unsure by about that much, and those from the blank were mostly more negative than the measured ones.", "threshold_shift_of_all_cells_V": {"mean": -0.88, "standard_error": 0.081, "cells": 128, "mean_from_the_stack_with_no_layer": -0.615}, "r2SCAN": {"vacuum_step_hafnia_less_silica_eV": 1.546, "slab_gap_eV": 2.775, "highest_filled_state_shares": {"O": 0.95, "Si": 0.0, "Hf": 0.05, "Ba": 0.0, "Sc": 0.0}, "lowest_empty_state_shares": {"O": 0.73, "Si": 0.24, "Hf": 0.0, "Ba": 0.02, "Sc": 0.01}, "threshold_shift_V": -3.442, "largest_force_left_eV_per_angstrom": 0.085, "dopants": {"Ba": {"effective_coordination_number": 6.24, "oxygen_bond_angstrom": 2.744, "share_of_its_oxygens_on_Si": 0.48, "share_of_its_oxygens_on_Hf": 0.59}, "Sc": {"effective_coordination_number": 5.16, "oxygen_bond_angstrom": 2.091, "share_of_its_oxygens_on_Si": 0.21, "share_of_its_oxygens_on_Hf": 0.79}}, "Si_O_Si_bridges": 44, "oxygens_on_one_Si": 8, "O_O_bonds": 0}, "structure_from_the_learned_potentials": {"cell_angstrom": [10.5, 10.5, 29.0], "elements": "O O O O Si Si O Si Si Si Si O O Si O O O O Si O O O Si O O O Si Si O Si Si Si Si O O O O Si O O O Si O Si O O O O Si O O O O O O Si Si O Si O O O O O Si O O O O Si O O Hf O O O O O O O O O O O O O O Hf O Hf O Hf O O Hf O O O O O Hf Hf O Hf O O O O O Hf O Hf Hf Hf O Hf O Hf O Hf O O O O O O Hf Hf Hf O Hf O O O Hf Hf Hf O O O O Hf Hf O O O O Ba O Sc O O Ba O Sc Ba Ba O Sc Sc O O", "tags": "111001101011111101001001001001000101011101111011100000110100111010100101112111121122211222112212121121212222222112221212121211122212112121121112111111111111111111", "positions_angstrom": [[1.681, 4.645, 11.189], [7.513, 5.882, 16.372], [1.84, 4.101, 13.728], [1.158, 9.436, 7.302], [10.282, 9.322, 8.108], [7.055, 6.435, 12.582], [1.858, 0.035, 13.302], [3.871, 9.848, 6.616], [1.091, 3.694, 12.395], [7.702, 5.45, 6.568], [3.792, 0.17, 9.542], [4.198, 7.011, 11.13], [0.524, 6.701, 10.035], [8.649, 8.613, 14.401], [5.476, 8.843, 12.548], [9.997, 3.696, 12.321], [6.388, 6.367, 6.368], [10.318, 0.412, 11.546], [8.786, 3.986, 8.961], [4.925, 8.612, 6.446], [10.321, 4.343, 9.273], [4.45, 1.598, 8.938], [5.206, 7.167, 7.129], [5.342, 3.276, 13.552], [5.641, 7.363, 8.694], [8.546, 9.056, 5.528], [4.517, 7.526, 12.701], [4.771, 2.083, 7.424], [7.656, 3.997, 5.833], [1.059, 5.218, 9.794], [1.164, 9.407, 5.69], [3.706, 4.853, 8.024], [9.131, 0.048, 5.931], [4.763, 5.054, 9.369], [3.899, 6.18, 7.089], [8.096, 3.678, 10.402], [9.299, 10.493, 7.561], [8.427, 3.721, 12.009], [6.822, 1.678, 15.087], [5.616, 0.938, 12.68], [9.624, 7.906, 7.648], [9.036, 9.93, 11.886], [1.352, 8.322, 11.989], [6.436, 2.097, 13.618], [5.056, 10.144, 10.397], [0.422, 7.996, 5.282], [2.538, 0.366, 10.572], [6.707, 6.512, 10.951], [5.344, 6.515, 10.041], [3.931, 3.467, 7.193], [6.352, 2.299, 7.292], [4.395, 0.877, 6.381], [0.125, 0.099, 5.225], [2.744, 9.601, 5.432], [7.793, 7.573, 13.445], [1.444, 0.606, 11.856], [9.46, 7.758, 6.012], [0.296, 9.249, 9.615], [7.792, 2.586, 6.639], [8.871, 6.288, 5.792], [7.837, 5.043, 12.719], [7.759, 2.43, 12.689], [9.323, 8.398, 11.405], [8.246, 1.367, 5.649], [5.964, 10.155, 11.742], [8.867, 2.793, 7.85], [1.653, 2.237, 11.919], [2.251, 5.004, 8.723], [7.91, 5.144, 8.173], [0.327, 8.117, 10.802], [3.472, 9.816, 8.204], [7.536, 10.255, 11.322], [1.83, 2.424, 18.373], [0.09, 7.131, 17.783], [1.43, 9.364, 23.773], [10.102, 4.943, 15.406], [8.235, 0.628, 18.02], [2.545, 5.902, 16.25], [8.362, 5.855, 20.05], [6.672, 5.866, 23.775], [2.84, 7.712, 18.221], [3.071, 0.666, 18.061], [1.744, 7.614, 21.956], [9.488, 9.369, 23.723], [9.484, 5.873, 23.73], [8.45, 9.408, 20.173], [0.341, 2.382, 19.759], [5.525, 0.616, 23.344], [4.275, 4.123, 21.763], [8.117, 5.87, 22.253], [5.207, 9.15, 16.313], [4.481, 7.495, 19.595], [4.275, 0.616, 21.758], [7.0, 4.118, 21.96], [7.012, 5.775, 18.384], [6.999, 0.618, 21.959], [3.089, 5.941, 20.101], [4.231, 5.876, 23.721], [8.329, 4.001, 18.229], [3.031, 4.123, 18.265], [5.529, 4.118, 23.347], [4.47, 0.607, 19.607], [6.999, 7.618, 21.962], [6.997, 2.364, 18.593], [1.748, 0.616, 21.955], [9.527, 0.618, 21.769], [9.486, 2.368, 23.724], [6.674, 9.368, 23.775], [1.745, 4.12, 21.95], [2.863, 9.366, 22.239], [4.232, 9.369, 23.712], [9.635, 0.528, 19.597], [1.831, 9.545, 18.257], [0.282, 0.616, 23.35], [9.526, 4.12, 21.77], [5.524, 7.617, 23.348], [0.484, 0.63, 17.924], [0.283, 4.117, 23.351], [10.117, 7.948, 14.684], [0.28, 7.615, 23.354], [0.383, 5.842, 19.93], [1.429, 5.863, 23.774], [3.09, 9.474, 20.043], [1.429, 2.37, 23.767], [5.669, 5.893, 19.95], [5.646, 2.293, 20.02], [1.391, 4.356, 15.734], [2.865, 5.868, 22.242], [8.115, 9.368, 22.252], [4.232, 2.368, 23.712], [9.758, 4.128, 19.638], [6.673, 2.367, 23.771], [8.361, 2.268, 20.134], [0.369, 9.237, 19.592], [8.117, 2.367, 22.25], [9.515, 7.632, 19.589], [2.864, 2.369, 22.237], [5.586, 9.232, 19.302], [5.733, 0.857, 17.874], [9.527, 7.615, 21.769], [1.821, 2.467, 16.226], [1.802, 5.855, 18.499], [6.73, 9.444, 17.584], [4.274, 7.616, 21.76], [5.195, 6.853, 17.67], [8.036, 9.075, 15.8], [5.837, 3.993, 18.028], [4.163, 3.245, 11.421], [0.599, 4.207, 17.876], [9.366, 6.546, 16.257], [3.09, 2.249, 20.068], [7.91, 7.738, 18.252], [9.462, 1.212, 15.829], [5.547, 6.345, 13.247], [1.563, 8.651, 14.05], [5.343, 4.825, 15.654], [4.005, 0.796, 15.627], [8.914, 9.984, 13.514], [4.488, 4.104, 19.692], [3.754, 7.742, 16.367], [3.41, 7.704, 13.842], [2.22, 9.137, 16.05]]}, "structure_after_r2SCAN": {"cell_angstrom": [10.5, 10.5, 29.0], "elements": "O O O O Si Si O Si Si Si Si O O Si O O O O Si O O O Si O O O Si Si O Si Si Si Si O O O O Si O O O Si O Si O O O O Si O O O O O O Si Si O Si O O O O O Si O O O O Si O O Hf O O O O O O O O O O O O O O Hf O Hf O Hf O O Hf O O O O O Hf Hf O Hf O O O O O Hf O Hf Hf Hf O Hf O Hf O Hf O O O O O O Hf Hf Hf O Hf O O O Hf Hf Hf O O O O Hf Hf O O O O Ba O Sc O O Ba O Sc Ba Ba O Sc Sc O O", "tags": "111001101011111101001001001001000101011101111011100000110100111010100101112111121122211222112212121121212222222112221212121211122212112121121112111111111111111111", "positions_angstrom": [[1.667, 4.619, 11.144], [7.366, 5.442, 15.958], [2.012, 3.868, 13.555], [1.158, 9.436, 7.302], [10.282, 9.322, 8.108], [7.014, 6.281, 12.529], [1.857, -0.075, 13.23], [3.871, 9.848, 6.616], [1.113, 3.578, 12.291], [7.702, 5.45, 6.568], [3.843, 0.13, 9.537], [4.188, 6.964, 11.045], [0.513, 6.682, 9.913], [8.652, 8.402, 14.297], [5.401, 8.8, 12.492], [10.03, 3.633, 12.205], [6.388, 6.367, 6.368], [10.316, 0.315, 11.499], [8.786, 3.986, 8.961], [4.925, 8.612, 6.446], [10.321, 4.327, 9.229], [4.45, 1.598, 8.938], [5.206, 7.167, 7.129], [5.503, 3.339, 13.117], [5.641, 7.363, 8.694], [8.546, 9.056, 5.528], [4.491, 7.445, 12.628], [4.771, 2.083, 7.424], [7.656, 3.997, 5.833], [1.049, 5.199, 9.769], [1.164, 9.407, 5.69], [3.706, 4.853, 8.024], [9.131, 0.048, 5.931], [4.792, 5.018, 9.301], [3.899, 6.18, 7.089], [8.092, 3.612, 10.375], [9.299, 10.493, 7.561], [8.452, 3.612, 11.986], [6.558, 1.682, 14.934], [5.599, 0.9, 12.501], [9.624, 7.906, 7.648], [9.062, 9.815, 11.854], [1.39, 8.244, 11.869], [6.416, 2.061, 13.415], [5.151, 10.049, 10.265], [0.422, 7.996, 5.282], [2.607, 0.263, 10.564], [6.704, 6.37, 10.891], [5.35, 6.461, 10.006], [3.931, 3.467, 7.193], [6.352, 2.299, 7.292], [4.395, 0.877, 6.381], [0.125, 0.099, 5.225], [2.744, 9.601, 5.432], [7.751, 7.486, 13.266], [1.448, 0.503, 11.797], [9.46, 7.758, 6.012], [0.326, 9.246, 9.585], [7.792, 2.586, 6.639], [8.871, 6.288, 5.792], [7.858, 4.932, 12.683], [7.881, 2.272, 12.674], [9.334, 8.305, 11.3], [8.246, 1.367, 5.649], [5.971, 10.062, 11.665], [8.867, 2.793, 7.85], [1.603, 2.135, 11.724], [2.251, 5.004, 8.723], [7.91, 5.144, 8.173], [0.34, 8.066, 10.722], [3.472, 9.816, 8.204], [7.555, 10.138, 11.319], [1.68, 1.989, 18.036], [-0.16, 6.594, 17.388], [1.241, 8.946, 23.371], [10.049, 4.306, 15.006], [8.105, 0.299, 17.651], [2.382, 5.624, 15.892], [8.194, 5.405, 19.63], [6.484, 5.447, 23.373], [2.661, 7.323, 17.89], [2.952, 0.29, 17.705], [1.556, 7.195, 21.554], [9.299, 8.95, 23.321], [9.295, 5.454, 23.328], [8.243, 9.017, 19.729], [0.182, 1.982, 19.406], [5.336, 0.198, 22.942], [4.086, 3.705, 21.361], [7.928, 5.451, 21.851], [5.129, 8.752, 16.033], [4.332, 7.063, 19.24], [4.086, 0.198, 21.356], [6.811, 3.7, 21.558], [6.851, 5.357, 17.997], [6.81, 0.199, 21.557], [2.938, 5.481, 19.692], [4.042, 5.458, 23.319], [8.206, 3.56, 17.781], [2.87, 3.734, 17.727], [5.34, 3.699, 22.945], [4.333, 0.192, 19.252], [6.81, 7.199, 21.56], [6.826, 1.97, 18.234], [1.559, 0.198, 21.554], [9.338, 0.199, 21.367], [9.298, 1.949, 23.322], [6.485, 8.949, 23.373], [1.556, 3.701, 21.548], [2.674, 8.947, 21.837], [4.043, 8.95, 23.31], [9.471, 0.128, 19.218], [1.697, 9.18, 17.926], [0.093, 0.197, 22.948], [9.337, 3.701, 21.368], [5.335, 7.198, 22.946], [0.361, 0.28, 17.581], [0.094, 3.698, 22.949], [10.054, 7.602, 14.495], [0.091, 7.196, 22.952], [0.225, 5.433, 19.577], [1.24, 5.444, 23.372], [2.889, 9.106, 19.665], [1.24, 1.951, 23.365], [5.522, 5.483, 19.572], [5.472, 1.897, 19.655], [1.373, 3.936, 15.542], [2.676, 5.449, 21.84], [7.926, 8.949, 21.85], [4.043, 1.95, 23.31], [9.588, 3.716, 19.265], [6.484, 1.949, 23.369], [8.199, 1.886, 19.742], [0.157, 8.794, 19.138], [7.928, 1.949, 21.848], [9.312, 7.211, 19.194], [2.675, 1.95, 21.835], [5.389, 8.816, 18.964], [5.597, 0.452, 17.54], [9.338, 7.196, 21.367], [1.708, 2.02, 15.853], [1.621, 5.488, 18.144], [6.657, 9.09, 17.311], [4.085, 7.197, 21.358], [4.991, 6.372, 17.288], [7.948, 8.861, 15.624], [5.673, 3.589, 17.683], [4.073, 3.191, 11.266], [0.438, 3.783, 17.522], [9.247, 5.924, 15.83], [2.931, 1.901, 19.666], [7.673, 7.302, 17.908], [9.325, 1.362, 15.611], [5.502, 6.251, 13.161], [1.457, 8.478, 13.942], [5.012, 4.399, 15.427], [3.957, 0.406, 15.336], [9.027, 9.801, 13.478], [4.295, 3.694, 19.297], [3.65, 7.374, 16.068], [3.337, 7.559, 13.714], [2.096, 8.834, 15.809]]}, "run_times": ["melt and quench of 2 cells with the learned potential PET-MAD, 64 runs (162 atoms): 1,989 to 7,762 s each on 4 vCPUs (AMD EPYC, Intel Xeon).", "r²SCAN relaxation, 128 runs (162 atoms): 109 to 644 s each on 16 vCPUs (AMD EPYC, Intel Xeon).", "HSE06 single point, 4 runs (162 atoms): 524 to 730 s each on 16 vCPUs (AMD EPYC)."]}